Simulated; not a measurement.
{"formula": "YOF", "space_group": "P2_1/c", "property": "point defect", "of": {"defect": "Tm on Y's site"}, "method": {"name": "HSE06 supercell at one k-point, with the atoms held where r²SCAN left them after a search in PBEsol, and corrected for its size, with the 4f electrons of Tm held in the core, as many as Tm³⁺ has", "program": "VASP 6.6.1, with our DFT code for the band gap and the permittivities, and pydefect 0.10.1 for the correction", "known_error": "This sort of defect wasn't checked systematically, but donors' levels deeper than 0.1 eV were 0.3 eV from measured ones on average, and anion vacancies' 0.5 eV; any level at which the 4f shell of Tm gains or loses an electron is missing, and so is any charge that needs one."}, "notes": ["Charges from +2 to −2 were calculated, in a supercell of 72 atoms whose images lie 10.2 Å apart. There, at one mean-value k-point, away from Γ, VASP relaxed 16 defect structures with PBEsol, and then, with r²SCAN, the best at each charge that the defect held. A relaxation stops, often at its first step in the second functional, once it is predicted to gain under 4 meV more in the first or 8 meV in the second, and that gain is counted. One that runs out of steps may have up to 50 meV left. The size correction (after Kumagai and Oba) uses a static permittivity of 7.5 to 11.3 by axis.", "An electron that might trap itself beside it wasn't sought.", "The remaining notes are on the crystal's structure and ground state.", "The gap in r²SCAN is typically 20 to 30% too narrow, by our tests."], "caution": "Some of these results are doubtful; see the notes after them.", "values": {"stable_charges": null, "transition_levels": null}, "structure": {"cell": {"a": 5.607, "b": 5.502, "c": 5.596, "beta": 99.7}, "sites": [["Y", "4e", 0.1953, 0.0245, 0.2863], ["O", "4e", 0.036, 0.7478, 0.51], ["F", "4e", 0.4468, 0.1868, 0.6422]], "relaxed_in": "r²SCAN", "starting_structure": "a calculated one from the Alexandria database"}, "ground_state": {"method": "r²SCAN", "program": "our DFT code", "energy_above_hull_meV_per_atom": 6, "magnetic_order": "none"}, "notes_on_the_results": {"notes": ["VASP then ran HSE06 on four of the defect's structures and on the perfect cell, with the atoms held. Those are the states that were stable in r²SCAN or might become so, and the hybrid hasn't tested any other charge. The valence-band top is the perfect cell's highest level, moved by r²SCAN's step from its k-point to the true top, and the gap of 6.7 eV is HSE06's by our DFT code.", "Its levels in HSE06 aren't settled, since the study in r²SCAN, with self-interaction taken out, traps a hole on it, and the hybrid binds it less than that study does, and by under 0.6 eV if at all, on a structure from that study.", "Counting from the valence-band top, the study from r²SCAN's energies, in the same gap, has (+1/0) at 0.86 eV; (0/−2) at 6.22 eV. That study's energy at a charge of +1 isn't plain r²SCAN's, whose self-interaction tends to spread a carrier. The trapped hole's energy is taken from its orbital, as calculated in the same structure without that carrier. Not all of that study's levels are settled.", "These further numbers aren't settled. By HSE06's own states, at +1, 0, −1 and −2, (+1/0) lies 0.29 eV above the valence-band top, and (0/−2) lies 0.30 eV below the conduction-band bottom.", "The remaining notes are on the crystal's structure and ground state.", "The crystal lies 6 meV per atom above another structure of this formula, a measured one (COD 2106385) in space group R-3m."]}, "run_times": {"this_property": ["Our DFT code, r²SCAN single point (12 atoms, 60 k-points): 8 s on 4 vCPUs (AMD EPYC).", "Our DFT code, HSE06 single point with band energies (12 atoms, 36 k-points, bands at 5 k-points): 42 s on 16 vCPUs (AMD EPYC).", "Our DFT code, r²SCAN single point with band energies (12 atoms, 126 k-points, bands at 4 k-points): 10 s on 4 vCPUs (AMD EPYC).", "Our DFT code, r²SCAN DFPT Γ-point phonons, permittivity and Born charges with their ground state (12 atoms, 60 k-points, further k-points of its own for the field's response): 19 s on 16 vCPUs (AMD EPYC).", "pydefect, finite-size charge corrections, 25 runs: 2 to 3 s each on 4 vCPUs, summing to 64 s.", "Its runs, timed or not, include those on the perfect crystal, and the semilocal search for the defect's structures."]}}